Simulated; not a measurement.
{"formula": "WSi2O6", "space_group": "C2/c", "property": "effective masses", "method": {"name": "r²SCAN+U without spin–orbit coupling or phonons, as the bare bands' conductivity masses, averaged over each edge's carriers at 300 K", "program": "The DFT code and BoltzTraP2 26.3.1"}, "notes": ["A carrier's mass is the harmonic mean over directions.", "The distance to the next band is the least at one k-point, among the states within 0.1 eV of the edge.", "A density-of-states mass is that of one band with both spins which would hold as many carriers.", "Spin–orbit coupling on its heavy atoms can change the masses markedly.", "The moments are held in their order, which a real crystal may have lost at 300 K. Another order, even of nearly the same energy, can halve or double a heavy mass.", "Values are capped at 50 mₑ. A heavier mass is only rough, and the interpolation's noise can make it far too light.", "These masses can depend strongly on the U, and with the same U two codes differed by a quarter in one of our tests. Real carriers in such a crystal may hop as small polarons, which are left out.", "Coordinates of k are in the reciprocal axes of the conventional cell.", "The remaining notes are on the crystal's structure and ground state.", "The gap in r²SCAN+U may be too narrow, but a U on Mo or W can also open a gap in a crystal that is really a metal.", "The magnetic orders were compared without spin–orbit coupling, which is strong on W, and can change which is lowest.", "r²SCAN+U can choose the wrong magnetic order, or give one to a crystal that really has none."], "caution": "Some of these results are doubtful; see the notes after them.", "values": {"electron_mass_mₑ": 15, "electron_masses_by_direction_mₑ": {"along c": 7.8, "along b": 15, "normal to the bc plane": "over 50"}, "electron_density_of_states_mass_mₑ": 9.0, "effective_density_of_conduction_states_at_300_K_per_cm3": 6.8e+20, "conduction_bottom_at": "near k = (0, 0.5, 0)", "distance_to_the_next_conduction_band_of_its_spin_eV": 0.1, "distance_to_the_conduction_bottom_of_the_other_spin_eV": 0.97, "hole_mass_mₑ": 4.5, "hole_masses_by_direction_mₑ": {"at 21° from a": 2.9, "along b": 6.1, "at 21° from the normal to the ab plane": 6.3}, "hole_density_of_states_mass_mₑ": 4.0, "effective_density_of_valence_states_at_300_K_per_cm3": 2e+20, "valence_top_at": "near k = (0, 0.25, 0)", "distance_to_the_next_valence_band_of_its_spin_eV": 0.06, "distance_to_the_valence_top_of_the_other_spin_eV": 2.34}, "structure": {"cell": {"a": 9.724, "b": 9.093, "c": 5.373, "beta": 110.65}, "sites": [["W", "4e", 0, 0.1061, 0.25], ["Si", "8f", 0.1933, 0.4187, 0.2457], ["O", "8f", 0.1237, 0.0641, 0.6352], ["O", "8f", 0.1397, 0.2516, 0.2082], ["O", "8f", 0.1387, 0.4977, 0.4636]], "relaxed_in": "r²SCAN+U (U = 3 eV on W)", "starting_structure": "a calculated one from the Alexandria database"}, "ground_state": {"method": "r²SCAN+U", "program": "dft", "energy_above_hull_meV_per_atom": 84, "magnetic_order": "ferromagnetic", "kind_of_order_is_decided_in_this_method": false}, "notes_on_the_results": {"notes": ["Electrons, whose edge lies at a point near k = (0, 0.5, 0): 7.77 mₑ along c, 15.2 along b and 89 normal to the bc plane, with a harmonic mean of 14.6. Their density-of-states mass, that of one band with both spins which would hold as many carriers as all their valleys do, is 9.02 mₑ. At the edge's own wavevector, the next band of its spin lies 0.37 eV higher. Among the states within 0.1 eV of the edge, that vertical distance falls to about 0.10 eV. The other spin's edge lies about 0.97 eV higher.", "The remaining notes are on the crystal's structure and ground state.", "Started from a learned potential's guess instead, DFT relaxes the crystal into another form, with space group C2/c and 11.99 Å³ per atom, which is 10 meV per atom lower.", "One compound that might be among its lowest competing phases, W₈O₂₁ (from the Materials Project, space group Pbam, with 116 atoms in its primitive cell), went uncalculated, so the energy above the hull may be too low.", "Another structure of this formula, one from the Materials Project in space group C2/c too, with much the same sites but 3% smaller in volume, lies 10 meV per atom below the crystal.", "The magnetic order is undecided, since the lowest states are too close to rank with confidence.", "The gap depends on the order: in r²SCAN+U and on the same k-points, another state, with opposed spins and no net moment, has a gap that is 0.06 eV wider.", "A U works against bonds between atoms of Mo or W, and favours moments in their place: in our tests with r²SCAN, it removed the pairs of MoO₂'s measured structure, and took the real La₂Mo₂O₇ from 9 to 67 meV per atom above the hull. Here such atoms have moments and lie near enough to bond, so those moments, the structure and any gap may be false, and the crystal may seem more stable than it is."], "on_the_method": {"known_error": "We have no test on magnets or on bands as narrow as its electrons' and holes', whose masses depend strongly on the functional and the U, and whose real carriers often hop as small polarons."}}, "run_times": {"this_property": ["r²SCAN+U single point with band energies, 5 runs (18 atoms, 192 k-points, spin-polarised): from 14 s (bands at 84 k-points) to 33 s (bands at 320 k-points) on 16 vCPUs (AMD EPYC), summing to 1.8 min.", "BoltzTraP2, band interpolation and Boltzmann transport (18 atoms, 6 bands, 337 irreducible k-points): 5 s on 4 vCPUs (Intel Xeon).", "Together these used 29 vCPU-minutes."]}}